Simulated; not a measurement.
{"formula": "LiBaB9O15", "space_group": "R3c", "property": "spontaneous polarisation and its reversal", "method": {"name": "r²SCAN, by the Berry phase along a path from a relaxed non-polar structure, at 0 K", "program": "The DFT code, with our own scripts for that structure, the path, the branch and the barrier", "known_error": "In our tests on 22 ferroelectric phases, the polarisation at 0 K was typically 28% from the one measured at finite temperature and usually too high, by half or more in all five with barriers under 5 meV per atom. At worst it was 6.6 times the measured one in SrBi₂Ta₂O₉ and 3.5 times in Sn₂P₂S₆, or 1.9 and 2.3 times other published values, which we took up only after seeing those misses. No measurement tests the barrier or the field."}, "notes": ["The polarisation is the change from the reference, a non-polar structure halfway to the reversed crystal, on the one branch that the Berry phase follows over 5 points of a path from there to the crystal, which are interpolated and not relaxed. It is the charge that this route carries, and one that moves other atoms, or turns whole molecules, can give another size or the opposite sign.", "The reference was relaxed with its symmetry held, and is given with its own axes, origin and order of sites.", "The shifts of the crystal's sites run from the reference to the crystal, and are measured from the mean of the O atoms.", "References were sought only in the crystal's primitive cell. An antipolar order that needs a larger cell wasn't tried, and could lie far lower, even below the crystal.", "The remaining notes are on the crystal's structure and ground state.", "The gap in r²SCAN is typically 20 to 30% too narrow, by our tests."], "caution": "Some of these results are doubtful; see the notes after them.", "structure": {"cell": {"a": 11.001, "c": 17.074}, "sites": [["Li", "6a", 0, 0, -0.0001], ["Ba", "6a", 0, 0, 0.2389], ["B", "18b", -0.0014, 0.43, 0.4831], ["B", "18b", 0.0656, 0.2684, 0.4222], ["B", "18b", 0.1296, 0.3984, 0.2111], ["O", "18b", 0.0168, 0.2682, 0.2053], ["O", "18b", 0.079, 0.3972, 0.4273], ["O", "18b", 0.1048, 0.5513, 0.0267], ["O", "18b", 0.1603, 0.4958, 0.1506], ["O", "18b", 0.2184, 0.4405, 0.2729]], "relaxed_in": "r²SCAN", "starting_structure": "a measured one from the Crystallography Open Database"}, "values": {"spontaneous_polarisation_μC_per_cm2": 2.6, "switching_barrier_upper_bound_meV_per_atom": 0.0, "polar_well_depth_upper_bound_meV_per_atom": 0.0, "ideal_switching_field_upper_bound_MV_per_cm": null, "its_components_along_the_axes_μC_per_cm2": {"c": 2.6}, "quanta_between_branches_μC_per_cm2": {"c": 45.9}, "shifts_along_the_polarisation_Å": {"Li": 0.29, "Ba": 0.1, "B1": 0.0, "B2": 0.0, "B3": 0.0, "O1": 0.0, "O2": 0.0, "O3": 0.0, "O4": 0.01, "O5": 0.0}, "reference_band_gap_eV": 6.23, "reference_energy_above_the_crystal_meV_per_atom": 0.0, "reference_structure": {"space_group": "R-3c", "cell": {"a": 11.018, "c": 17.071}, "sites": [["Li", "6a", 0, 0, 0.25], ["Ba", "6b", 0, 0, 0], ["B", "18e", 0.431, 0, 0.25], ["B", "36f", 0.0645, 0.463, 0.8555], ["O", "18e", 0.1726, 0, 0.25], ["O", "36f", 0.0157, 0.2685, 0.9723], ["O", "36f", 0.1056, 0.5511, 0.7936]]}}, "ground_state": {"method": "r²SCAN", "program": "dft", "energy_above_hull_meV_per_atom": 0, "magnetic_order": "none"}, "notes_on_the_results": {"notes": ["The energy hardly changes along the path, so the calculation can't tell whether the crystal is polar at all.", "No switching field is given, since the path doesn't rise clearly above the crystal.", "The path has a gap at every point that was calculated.", "The search went on to far references, which take a large shear, or a shift of over 1.2 Å for some atom or 0.56 Å as a root mean square, but any that DFT was given couldn't be relaxed, or changed too far as it relaxed."]}, "run_times": {"this_property": ["r²SCAN relaxation, 3 runs (52 atoms): from 23 s (3×3×3 k-mesh, 5 steps) to 65 s (18 k-points, 21 steps) on 16 vCPUs (Intel Xeon), summing to 1.9 min.", "r²SCAN single point, 2 runs (52 atoms): 24 s (80 k-points) and 30 s (60 k-points) on 16 vCPUs (Intel Xeon).", "r²SCAN single point with band energies, 2 runs (52 atoms, 3×3×3 k-mesh): 15 s (bands at 3 k-points) and 44 s (bands at 27 k-points) on 16 vCPUs (Intel Xeon).", "r²SCAN single point with Berry-phase polarisation, 5 runs (52 atoms, 3×3×3 k-mesh): 36 to 49 s each on 4 vCPUs (Intel Xeon), summing to 3.9 min.", "Together these used 75 vCPU-minutes."]}}